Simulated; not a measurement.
{"formula": "Y2MgRu5Si2", "space_group": "P4/mbm", "property": "Mössbauer parameters", "of": {"nucleus": "99Ru"}, "method": {"name": "r²SCAN", "program": "dft", "known_error": "In our tests its isomer shifts missed 11 measured ones by 0.06 mm/s on average, of a range of 1.9."}, "notes": ["The parameters are for atoms at rest. Velocities are for the γ ray of 89.4 keV. The coupling is eQVzz, for the excited level's tabulated quadrupole moment Q of +231 mb (Stone, IAEA, INDC(NDS)-0833, 2021). A site's number counts its element's sites in the structure's order.", "The isomer shift is against Ru metal, from the density at the nucleus by a straight line that is fitted to the measured shifts of 11 sites. Four of those are complex ions, which we calculated in salts of our own choice. We haven't compared this nucleus's calculated couplings with measured ones."], "caution": "Some of these results are doubtful; see the notes after them.", "structure": {"cell": {"a": 9.953, "c": 3.279}, "sites": [["Y", "4g", 0.1728, 0.6728, 0], ["Mg", "2a", 0, 0, 0], ["Ru", "2c", 0, 0.5, 0.5], ["Ru", "8j", 0.0696, 0.2127, 0.5], ["Si", "4g", 0.3728, 0.8728, 0]], "relaxed_in": "r²SCAN", "starting_structure": "a calculated one from the Alexandria database"}, "values": {"sites": {"Ru1": {"isomer_shift_mm_per_s": -0.29, "quadrupole_coupling_mm_per_s": -0.5, "Vzz_1e21_V_per_m2": -6.4, "asymmetry": 0.71, "Vzz_axis": "at right angles to c"}, "Ru2": {"isomer_shift_mm_per_s": -0.41, "quadrupole_coupling_mm_per_s": null}}, "mean_isomer_shift_mm_per_s": -0.39}, "ground_state": {"method": "r²SCAN", "program": "dft", "energy_above_hull_meV_per_atom": 71, "magnetic_order": "none"}, "notes_on_the_results": {"notes": ["At Ru2 the quadrupole coupling comes out as 0.10 mm/s in size. That isn't given as a value, since a coarser mesh of k-points changes it by 0.03 mm/s.", "By Löwdin's projections, Ru1's d orbitals hold 7.56 electrons, and dxy + dx²−y² − (dxz + dyz)/2 − dz² is +0.16, with z along the axis of Vzz. These counts move charge from anions to cations, so they compare only between sites with like neighbours, and to about 0.03 electron. A positive imbalance makes Vzz more positive, but uneven p orbitals, which aren't counted, often outweigh it."]}, "run_times": {"this_property": ["r²SCAN single point with electric field gradients, 2 runs (20 atoms): 11 s (288 k-points) and 21 s (600 k-points) on 16 vCPUs.", "r²SCAN single point (20 atoms, 288 k-points): 19 s on 16 vCPUs (Intel Xeon).", "Together these used 14 vCPU-minutes."]}}